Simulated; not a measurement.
{"formula": "GaH2P3O10·2H2O", "space_group": "P2/c", "property": "Seebeck coefficient against doping and temperature", "of": {"carriers": "holes"}, "method": {"name": "Boltzmann equation at a constant relaxation time, on HSE06's bands with spin–orbit coupling, as our own script fitted them to its levels and r²SCAN's", "program": "The DFT code and BoltzTraP2 26.3.1", "known_error": "In our only tests with gaps over 1 eV in r²SCAN, on three oxides and TiCoSb, whose gaps reach 2.2 eV, it fell short of all 14 measured coefficients, typically by a third. Our checks add no k-points between the lines that a note describes, so a value can occasionally be off by several times what they show, above all where many bands cross near an edge, as in a supercell."}, "notes": ["Each mass is that of one parabolic band with as many holes and the same conductivity or Seebeck coefficient.", "The values without an axis are for grains of all orientations side by side. In so low a symmetry the axes are the conductivity's principal ones, which are found anew at each doping and temperature.", "While one sign of carrier conducts, the coefficient depends on how the relaxation time changes with energy, and not on its length. The second set of values has scattering in proportion to the density of states, which in doped crystals missed measurements by more, nearly always falling short, and sometimes had the wrong sign.", "Doping only moves the Fermi level in the static crystal's bands, which is crude at 10²¹ per cm³. Phonon drag and polarons are left out, and whether the crystal can be so doped or so heated isn't calculated.", "The remaining notes are on the crystal's structure and ground state.", "The gap in r²SCAN+rVV10 is typically 20 to 30% too narrow, by our tests."], "caution": "Some of these results are doubtful; see the notes after them.", "structure": {"cell": {"a": 7.824, "b": 4.877, "c": 11.759, "beta": 96.44}, "sites": [["Ga", "2a", 0, 0, 0], ["H", "4g", 0.2996, 0.0918, 0.3728], ["H", "4g", 0.4773, 0.0459, 0.8615], ["H", "4g", 0.5048, 0.3777, 0.3647], ["P", "2e", 0, 0.7567, 0.25], ["P", "4g", 0.2263, 0.4924, 0.0965], ["O", "4g", 0.0773, 0.0833, 0.8517], ["O", "4g", 0.1449, 0.44, 0.7142], ["O", "4g", 0.1456, 0.3216, 0.5035], ["O", "4g", 0.1999, 0.1908, 0.0751], ["O", "4g", 0.4115, 0.1213, 0.3469], ["O", "4g", 0.4199, 0.4449, 0.6242]], "relaxed_in": "r²SCAN+rVV10", "starting_structure": "a calculated one from the Materials Cloud three-dimensional crystals database, as copied in the data set Massive Atomic Diversity"}, "values": {"net_doping_per_cm3": [1e+18, 1e+19, 1e+20, 1e+21], "seebeck_coefficient_microvolt_per_K": {"300 K": [704, 505, 306, 109], "600 K": [755, 557, 358, 159], "900 K": [793, 595, 397, 199]}, "seebeck_coefficient_with_scattering_by_density_of_states_microvolt_per_K": {"300 K": [682, 483, 284, 81], "600 K": [728, 530, 331, 129], "900 K": [764, 565, 367, 167]}, "seebeck_coefficient_by_axis_microvolt_per_K": {"best conducting": {"300 K": [686, 488, 288, 84], "600 K": [737, 539, 340, 142], "900 K": [783, 584, 386, null]}, "second": {"300 K": [720, 522, 323, 124], "600 K": [762, 564, 365, 163], "900 K": [792, 594, 395, 195]}, "third": {"300 K": [747, 548, 351, 157], "600 K": [792, 593, 394, 191], "900 K": [819, 620, 422, 222]}}, "conductivity_over_relaxation_time_1e18_per_ohm_m_s": {"300 K": [0.0054, 0.054, 0.54, 4.8], "600 K": [0.0037, 0.037, 0.36, 3.1], "900 K": [0.0024, 0.024, 0.24, 2.1]}, "conductivity_over_relaxation_time_by_axis_1e18_per_ohm_m_s": {"best conducting": {"300 K": [0.0095, 0.095, 0.93, 7.4], "600 K": [0.0055, 0.055, 0.54, 4.4], "900 K": [0.0034, 0.034, 0.34, null]}, "second": {"300 K": [0.0046, 0.046, 0.46, 4.5], "600 K": [0.0035, 0.035, 0.35, 3.1], "900 K": [0.0024, 0.024, 0.23, 2.1]}, "third": {"300 K": [0.0021, 0.021, 0.21, 2.3], "600 K": [0.002, 0.02, 0.2, 1.9], "900 K": [0.0015, 0.015, 0.15, 1.4]}}, "fermi_level_below_the_valence_band_top_eV": {"300 K": [-0.16, -0.1, -0.04, 0.04], "600 K": [-0.37, -0.25, -0.13, 0.0], "900 K": [-0.6, -0.42, -0.24, -0.05]}, "conductivity_mass_in_electron_masses": {"300 K": [5.2, 5.2, 5.3, 5.9], "600 K": [7.7, 7.7, 7.8, 9.0], "900 K": [12, 12, 12, 13]}, "seebeck_mass_in_electron_masses": {"300 K": [5.1, 5.1, 5.0, 4.0], "600 K": [3.8, 3.8, 3.7, 3.3], "900 K": [3.4, 3.4, 3.4, 3.2]}, "highest_power_factor_over_relaxation_time_1e10_W_per_m_K2_s": {"300 K": 7.3, "600 K": 8.3, "900 K": 8.5}, "doping_at_that_power_factor_per_cm3": {"300 K": 4e+20, "600 K": 7e+20, "900 K": 1e+21}, "seebeck_coefficient_at_that_power_factor_microvolt_per_K": {"300 K": 181, "600 K": 192, "900 K": 199}, "gap_of_these_bands_eV": 7.47}, "ground_state": {"method": "r²SCAN+rVV10", "program": "dft", "energy_above_hull_meV_per_atom": 9, "magnetic_order": "none"}, "notes_on_the_results": {"notes": ["The holes are so heavy that they may hop rather than move in bands, which the calculation assumes.", "The bands are r²SCAN's, corrected by a fit to HSE06's own levels at 36 k-points. Near the edges the fit misses a point that is left out of it by about 6 meV, on average.", "The bands have a gap of 7.47 eV, against a gap of 6.23 eV in r²SCAN with spin–orbit coupling.", "Within 0.3 eV of their top, the valence bands have maxima at Γ (one valley), at Γ (one valley, 0.06 eV lower), at a point near k = (0.25, 0, −0.53) (2 valleys, 0.22 eV lower), at the zone-boundary point k = (0, 0.5, 0) (one valley, 0.23 eV lower) and further off at other points. Here k is in the reciprocal axes of the conventional cell. Valleys with a barrier of under 15 meV between them count as one. Where two bands cross, the interpolation can make the crossing look like a valley.", "The sums count the calculated bands' states within 1.2 eV of the band edges, with BoltzTraP2's limit on the Fermi function's argument (fd._FD_XMAX) set to 60. For the second set, our script finds the mean squared velocity at each energy in bins of 0.005 meV, on up to eight randomly shifted k-meshes.", "BoltzTraP2 interpolated the bands from 265 k-points that symmetry leaves distinct, and misses further points near the edges by about 1 meV. The crystal's lattice planes lie up to 11.7 Å apart, so each k-point near a band edge was put on a line of 12 across the zone, at right angles to those planes. As a check, the sums were repeated with lines of half as many, and with a Fourier series that is smoother from one line to the next, each time with other random shifts. That changes the given tables of Seebeck coefficients and conductivities by 5% or less, with a coefficient's size taken as at least 86 μV/K and at most 500. Any that it changes by over 5%, or doesn't give, is null, as is an axis's coefficient wherever its conductivity is. So is any mass or power factor that rests on one, or itself changes by over 10%, or whose best doping isn't settled.", "The highest power factor is sought among the dopings of 10¹⁷ to 10²¹ per cm³ that give the coefficient the carriers' own sign, and leave the Fermi level within 0.5 eV of the gap. At 900 K it is still rising at one of those limits."]}, "run_times": {"this_property": ["r²SCAN single point (44 atoms, 24 k-points): 17 s on 4 vCPUs (AMD EPYC).", "r²SCAN single point (44 atoms, 96 k-points): 15 s on 16 vCPUs (AMD EPYC).", "r²SCAN single point with band energies, 2 runs (44 atoms, 24 k-points): 8 s (bands at 11 k-points) and 17 s (bands at 76 k-points) on 16 vCPUs (AMD EPYC).", "r²SCAN+SOC single point with band energies, 6 runs (44 atoms, 24 k-points): from 26 s (bands at 10 k-points) to 3.0 min (bands at 75 k-points) on 16 vCPUs (Intel Xeon), summing to 6.0 min.", "Gaussian-process model of a hybrid's correction to the bands, 3 runs: 1 to 2 s each on 4 vCPUs (AMD EPYC), summing to 4 s.", "HSE06+SOC single point with band energies, 5 runs (44 atoms, 12 k-points, bands at 6 k-points, light settings): 1.8 to 3.9 min each on 32 vCPUs (Intel Xeon), summing to 14 min.", "r²SCAN+SOC single point with band energies, 3 runs (44 atoms, 24 k-points): from 1.9 min (bands at 53 k-points) to 3.0 min (bands at 54 k-points) on 16 vCPUs (Intel Xeon), summing to 7.0 min.", "BoltzTraP2, band interpolation and Boltzmann transport, 3 runs (44 atoms, 21 bands): from 30 s to 32 s (both of those: 265 irreducible k-points) on 4 vCPUs (AMD EPYC), summing to 92 s.", "BoltzTraP2, band interpolation and search for valleys (44 atoms, 21 bands, 111 irreducible k-points): 3 s on 4 vCPUs (AMD EPYC).", "Together these used 11 vCPU-hours."]}}